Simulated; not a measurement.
{"formula": "Hf4Fe3Ni", "space_group": "Pmmm", "property": "electric field gradients and quadrupole couplings", "method": {"name": "r²SCAN", "program": "our DFT code", "known_error": "In our tests on 74 crystals, none a known magnet or with a U, 83 quadrupole couplings lay typically 10% from the measured ones, but small ones can be far off, and in four salts with nearly degenerate d orbitals Fe's Mössbauer splittings were mostly 1.6 to 3 times too large."}, "notes": ["The gradients are for atoms at rest. Vzz is the tensor's principal value of largest size. A coupling is the size of eQVzz/h, for the isotope's tabulated quadrupole moment Q (Stone, IAEA, INDC(NDS)-0833, 2021). A site's number counts its element's sites in the structure's order.", "Spin–orbit coupling is left out, which can move the gradients at and beside Hf. In our tests it moved some heavy elements' by next to nothing, and Bi's in Bi₂Se₃ by over half.", "The gradient at Ni is less sure than the known error says. In our repeats of gradients over 0.3 × 10²¹ V/m² that passed our other checks, our DFT code's and VASP's sizes differed by over a quarter at 17 of 48 sites of Ni and 12 of 44 of Ir, against 4% of all others.", "The gradients are those of the magnetic state, whose order, uneven filling of the orbitals or slight distortion can give a site a gradient or an asymmetry that the structure's symmetry forbids. Where it makes a site's atoms differ, the largest is given. An NQR line leaves out the hyperfine field of that order, which would split it.", "The remaining notes are on the crystal's structure and ground state.", "r²SCAN puts the magnetic metals Cr, Fe and Co too low in energy beside many of their compounds, so one that has been made can seem unstable, most of all where that element is among its competing phases.", "r²SCAN can give a metal moments that are too large, or that the real one lacks, and can choose the wrong order."], "caution": "Some of these results are doubtful; see the notes after them.", "structure": {"cell": {"a": 3.162, "b": 4.456, "c": 8.884}, "sites": [["Hf", "1a", 0, 0, 0], ["Hf", "1c", 0, 0, 0.5], ["Hf", "2r", 0, 0.5, 0.2451], ["Fe", "1f", 0.5, 0.5, 0], ["Fe", "2s", 0.5, 0, 0.2521], ["Ni", "1h", 0.5, 0.5, 0.5]], "relaxed_in": "r²SCAN", "starting_structure": "a calculated one from the Alexandria database"}, "values": {"sites": {"Hf1": {"Vzz_1e21_V_per_m2": -2.78, "asymmetry": 0.19, "Vzz_axis": "along b", "isotope": "177Hf", "quadrupole_coupling_size_MHz": 227, "highest_NQR_line_MHz": 48.4}, "Hf2": {"Vzz_1e21_V_per_m2": 8.76, "asymmetry": 0.5, "Vzz_axis": "along b", "isotope": "177Hf", "quadrupole_coupling_size_MHz": 714, "highest_NQR_line_MHz": 149}, "Hf3": {"Vzz_1e21_V_per_m2": 3.5, "asymmetry": 0.45, "Vzz_axis": "along c", "isotope": "177Hf", "quadrupole_coupling_size_MHz": 285, "highest_NQR_line_MHz": 59.9}, "Fe1": {"Vzz_1e21_V_per_m2": 0.19, "asymmetry": 0.05}, "Fe2": {"Vzz_1e21_V_per_m2": -1.02, "asymmetry": 0.07}, "Ni": {"Vzz_1e21_V_per_m2": -0.59, "asymmetry": 0.52, "isotope": "61Ni", "quadrupole_coupling_size_MHz": 2.33, "highest_NQR_line_MHz": 1.22}}}, "ground_state": {"method": "r²SCAN", "program": "our DFT code", "energy_above_hull_meV_per_atom": 71, "magnetic_order": "ferromagnetic"}, "notes_on_the_results": {"notes": ["At Hf1, a coarser mesh of k-points changes the gradient by 7%.", "At Hf3, a coarser mesh of k-points changes the gradient by 6%.", "At Fe1, Fe2 and Ni, a coarser mesh of k-points may change the gradient by up to a quarter, or by 0.04 × 10²¹ V/m² where it is small."]}, "run_times": {"this_property": ["Our DFT code, r²SCAN single point with electric field gradients, 2 runs (8 atoms, spin-polarised): 1.7 min (1,400 k-points) and 2.6 min (3,136 k-points) on 16 vCPUs (AMD EPYC)."]}}